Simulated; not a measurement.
{"formula": "Na2SrThO4", "space_group": "P2/m", "property": "refractive index and optical absorption", "method": {"name": "r²SCAN by independent particles, moved to HSE06's gap, without excitons, local fields, phonons or spin–orbit coupling", "program": "dft", "known_error": "In our tests on 54 crystals with direct gaps over 1.2 eV, it missed the refractive index measured below the gap by 3% on average, while Abbe numbers were about a quarter too high, and absorption near the edge was often only half the measured."}, "notes": ["The remaining notes are on the crystal's structure and ground state.", "The gap in r²SCAN is typically 20 to 30% too narrow, by our tests.", "With spin–orbit coupling a gap in r²SCAN is usually too narrow, so it needn't be nearer the real one than the gap without."], "caution": "Some of these results are doubtful; see the notes after them.", "structure": {"cell": {"a": 5.907, "b": 3.647, "c": 6.274, "beta": 110.28}, "sites": [["Na", "1a", 0, 0, 0], ["Na", "1f", 0, 0.5, 0.5], ["Sr", "1e", 0.5, 0.5, 0], ["Th", "1g", 0.5, 0, 0.5], ["O", "2m", 0.2819, 0, 0.7347], ["O", "2n", 0.2793, 0.5, 0.2796]], "relaxed_in": "r²SCAN", "starting_structure": "a calculated one from the Alexandria database"}, "values": {"refractive_index_at_long_wavelengths": 1.81, "electronic_permittivity": 3.27, "refractive_index_at_589_nm": 1.84, "refractive_index_at_589_nm_by_polarisation": {"at 35° from a": 1.77, "along b": 1.86, "at 15° from c": 1.88}, "birefringence_at_long_wavelengths": 0.098, "birefringence_at_589_nm": 0.106, "abbe_number": 38, "onset_of_direct_absorption_at_1_per_μm_eV": 5.16, "onset_above_band_gap_eV": 0.32, "onset_of_direct_absorption_at_10_per_μm_eV": 6.02, "direct_absorption_at_589_nm_per_μm": 0, "efficiency_of_an_ideal_solar_cell_0.5_μm_thick_by_direct_absorption_percent": 0.0}, "ground_state": {"method": "r²SCAN", "program": "dft", "energy_above_hull_meV_per_atom": 48, "magnetic_order": "none"}, "notes_on_the_results": {"notes": ["Every transition is moved up by 0.83 eV, which makes the least direct gap 5.03 eV, as in HSE06. The band gap in HSE06 is 4.84 eV, and without phonons nothing is absorbed between the two.", "The transition across r²SCAN's least direct gap, at Γ, is weak: its Kane energy 2|p|²/m is 0.92 eV, as a mean over polarisations. The first transition at that point whose mean Kane energy is 1 eV or more lies 0.83 eV higher.", "Some polarisation reaches 1 per μm at 5.05 eV, and at 5.84 eV all of them do, a spread of 0.80 eV. The first polarisation lies at 15° from c and the last along b, 90° apart.", "Up to 12 eV, the mean ε₂, smoothed by 0.1 eV, has a peak of 5.7 at 8.5 eV.", "Spin–orbit coupling, which is left out, narrows the least direct gap by 0.12 eV, and may move the onsets by as much.", "The onsets share the error of HSE06's gap. In our tests on crystals other than halides to which it gave 4 to 6 eV, HSE06 missed 14 measured band gaps by 0.4 eV on average, nearly always too narrow, and 28 edges of absorption by as much, either way."]}, "run_times": {"this_property": ["HSE06 single point with band energies (8 atoms, 50 k-points, bands at 6 k-points): 12 s on 16 vCPUs (Intel Xeon).", "r²SCAN single point with independent-particle optics (8 atoms, 120 k-points, 60-point k-mesh for the optics, 76 bands, k·p interpolation between the k-points): 45 s on 4 vCPUs (Intel Xeon).", "r²SCAN single point with independent-particle optics (8 atoms, 120 k-points, 1 k-point for the optics, 33 empty bands): 14 s on 4 vCPUs (Intel Xeon).", "Together these used 7.1 vCPU-minutes."]}}